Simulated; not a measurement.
{"formula": "YRu2GeP", "space_group": "I4mm", "property": "Mössbauer parameters", "of": {"nucleus": "99Ru"}, "method": {"name": "r²SCAN", "program": "dft", "known_error": "In our tests its isomer shifts missed 11 measured ones by 0.06 mm/s on average, of a range of 1.9."}, "notes": ["The parameters are for atoms at rest. Velocities are for the γ ray of 89.4 keV. The coupling is eQVzz, for the excited level's tabulated quadrupole moment Q of +231 mb (Stone, IAEA, INDC(NDS)-0833, 2021).", "The isomer shift is against Ru metal, from the density at the nucleus by a straight line that is fitted to the measured shifts of 11 sites. Four of those are complex ions, which we calculated in salts of our own choice. We haven't compared this nucleus's calculated couplings with measured ones."], "structure": {"cell": {"a": 4.126, "c": 9.725}, "sites": [["Y", "2a", 0, 0, 0], ["Ru", "4b", 0, 0.5, 0.2408], ["Ge", "2a", 0, 0, 0.3755], ["P", "2a", 0, 0, 0.6332]], "relaxed_in": "r²SCAN", "starting_structure": "a calculated one from the Open Quantum Materials Database"}, "values": {"sites": {"Ru": {"isomer_shift_mm_per_s": -0.44, "quadrupole_coupling_mm_per_s": 0.18, "Vzz_1e21_V_per_m2": 2.28, "asymmetry": 0.46, "Vzz_axis": "along c"}}}, "ground_state": {"method": "r²SCAN", "program": "dft", "energy_above_hull_meV_per_atom": 0, "magnetic_order": "none"}, "notes_on_the_results": {"notes": ["By Löwdin's projections, Ru's d orbitals hold 7.55 electrons, and dxy + dx²−y² − (dxz + dyz)/2 − dz² is −0.18, with z along the axis of Vzz. These counts move charge from anions to cations, so they compare only between sites with like neighbours, and to about 0.03 electron. A positive imbalance makes Vzz more positive, but uneven p orbitals, which aren't counted, often outweigh it."]}, "run_times": {"this_property": ["r²SCAN single point with electric field gradients, 2 runs (5 atoms): 23 s (2,304 k-points) and 39 s (4,800 k-points) on 4 vCPUs (AMD EPYC).", "r²SCAN single point (5 atoms, 1,125 k-points): 19 s on 4 vCPUs (AMD EPYC).", "Together these used 5.4 vCPU-minutes."]}}